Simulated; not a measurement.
{"formula": "Li3CuZr2S6", "space_group": "C2/m", "property": "electric field gradients and quadrupole couplings", "method": {"name": "r²SCAN", "program": "dft", "known_error": "In our tests on 74 crystals, 83 quadrupole couplings of various elements lay typically 10% from the measured ones, and within 25% four times in five, though small ones can be far off."}, "notes": ["The gradients are for atoms at rest. Vzz is the tensor's principal value of largest size. A coupling is the size of eQVzz/h, for the isotope's tabulated quadrupole moment Q (Stone, IAEA, INDC(NDS)-0833, 2021). A site's number counts its element's sites in the structure's order.", "The remaining notes are on the crystal's structure and ground state.", "r²SCAN puts Cu's and Ag's filled d levels too high, so such a compound's gap is typically 0.6 to 1.1 eV too narrow, and can close."], "values": {"sites": {"Li1": {"Vzz_1e21_V_per_m2": -0.047, "asymmetry": 0.07, "isotope": "7Li", "quadrupole_coupling_size_MHz": 0.045, "highest_NQR_line_MHz": 0.023}, "Li2": {"Vzz_1e21_V_per_m2": 0.024, "asymmetry": 0.27, "isotope": "7Li", "quadrupole_coupling_size_MHz": 0.023, "highest_NQR_line_MHz": 0.012}, "Cu": {"Vzz_1e21_V_per_m2": 3.09, "asymmetry": 0.07, "Vzz_axis": "at 56° to its shortest bond (to S)", "isotope": "63Cu", "quadrupole_coupling_size_MHz": 16.4, "highest_NQR_line_MHz": 8.22}, "Zr": {"Vzz_1e21_V_per_m2": -0.83, "asymmetry": 0.1, "isotope": "91Zr", "quadrupole_coupling_size_MHz": 3.54, "highest_NQR_line_MHz": 1.06}, "S1": {"Vzz_1e21_V_per_m2": 0.99, "asymmetry": 0.69, "isotope": "33S", "quadrupole_coupling_size_MHz": 1.67, "highest_NQR_line_MHz": 0.898}, "S2": {"Vzz_1e21_V_per_m2": 1.29, "asymmetry": 0.42, "isotope": "33S", "quadrupole_coupling_size_MHz": 2.16, "highest_NQR_line_MHz": 1.11}}}, "structure": {"cell": {"a": 6.359, "b": 10.993, "c": 6.435, "beta": 109.33}, "sites": [["Li", "2a", 0, 0, 0], ["Li", "4g", 0, 0.334, 0], ["Cu", "2d", 0, 0.5, 0.5], ["Zr", "4h", 0, 0.1671, 0.5], ["S", "4i", 0.2414, 0, 0.7436], ["S", "8j", 0.2499, 0.3309, 0.7409]], "relaxed_in": "r²SCAN", "starting_structure": "a calculated one from the Alexandria database"}, "ground_state": {"method": "r²SCAN", "program": "dft", "energy_above_hull_meV_per_atom": 59, "magnetic_order": "none"}, "notes_on_the_results": {"notes": ["By Löwdin's projections, Cu's d orbitals hold 9.83 electrons, and dxy + dx²−y² − (dxz + dyz)/2 − dz² is +0.06, with z along the axis of Vzz. These counts move charge from anions to cations, so they compare only between sites with like neighbours, and to about 0.03 electron. A positive imbalance makes Vzz more positive, but uneven p orbitals, which aren't counted, often outweigh it."]}, "run_times": {"this_property": ["r²SCAN single point with electric field gradients (12 atoms, 192 k-points): 8 s on 4 vCPUs (AMD EPYC).", "r²SCAN single point (12 atoms, 192 k-points): 10 s on 4 vCPUs (AMD EPYC).", "Together these used 72 vCPU-seconds."]}}